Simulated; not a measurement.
{"material": "amorphous Hf₀.₆Pr₀.₄O₁.₃₁N₀.₃₃ on monolayer MoSe₂", "family": "amorphous insulators on monolayer channels", "design": {"channel": "MoSe2", "host": "Hf", "guest": "Pr", "share": 0.4, "nitrogen": 0.2}, "what": "one periodic stack of amorphous Hf₀.₆Pr₀.₄O₁.₃₁N₀.₃₃ and monolayer MoSe₂, with two interfaces", "formula": "Hf27Mo12Pr18H8N16O61Se24", "method": "A stack is periodic, with one perfect trigonal prismatic sheet of 12 formula units between the two faces of a film of the insulator. The film was melted and quenched alone by the learned potential PET-MAD, with every mass set to 25 u, and four hydrogens on each face, which extra anions balance (two H₂O in an oxide). Restraints kept it within 21 Å, the anions apart, and each hydrogen on an anion near its face. That potential, with D3's dispersion, laid the sheet on the film and set the stack's height. Then r²SCAN+rVV10 relaxed its atoms for up to about eight steps at Γ, and r²SCAN at one other k-point lined up the sheet and the film's middle by the potentials at their atoms. The insulator's edges are medians over 6 cells of the glass alone, which PET-MAD quenched and r²SCAN relaxed. They are from PBE0 with 1/ε∞ of exact exchange, in one snapshot of PET-MAD's zero-point and 300 K vibrations. The sheet is cut from the 2H crystal, as r²SCAN+rVV10 relaxes that. Its edges are the free sheet's in HSE06, each moved as spin–orbit coupling moves r²SCAN's. The code is our DFT code, but for the crystal, the spin–orbit shifts and the glass's ε∞, which are VASP's.", "check_against_measurements": {"summary": "This method failed its check, against 20 barriers for holes by photoemission on MoS₂ and WS₂ of one or more layers. A change of insulator was 1.31 eV off (root mean square), where 0.5 was allowed and predicting no change gives 1.28. The values were 1.0 eV off, and the worst, one each of TiO₂ and ZnO, 2.5 eV. Three changes of channel on silica were 0.95 eV off, against 0.57. Six conduction edges by internal photoemission were from 0.4 eV too low to 1.4 eV too high. These figures are from before hydrogen was tethered to the anions in the melt. The channel's gap, which the barrier for electrons subtracts, is unchecked, as are the density, the permittivity and the bonds.", "properties": {}}, "known_limit": "Where our DFT code holds a lanthanide's 4f shell in the core, it uses pslibrary's PAW files with an added f projector. That projector was set by agreement with VASP, so a repeat in VASP isn't wholly independent.", "caveats": ["The barriers rest on the dipoles of the film's faces, which the potential and the assumed amount of hydrogen set, and the standard errors leave that out. The potential feels no long-range field, and nothing keeps a film unpolarised. So a stack's barriers are for the film's middle, between faces whose own can differ by 2 eV. An insulator that is grown on a sheet may meet it quite differently, and its screening of the sheet's gap isn't included.", "A stack has a gap if r²SCAN gives it over 0.3 eV at its one k-point. The others are averaged in, and the mean is unsound if they are the majority.", "The learned potential treated Pr as La. DFT has Pr with its 4f shell in the core, so the edges leave out any 4f levels.", "By our own rule, a cell is partly crystallised if its cations' strongest Bragg peak is over half a perfect crystal's. Glassy ones have 0.15 to 0.4 of it, and some lie between.", "The hybrid's gaps of these glasses can miss those of real films by about 2 eV either way. Silica's is 9.9 eV against a measured 8.9 (Afanas'ev and Stesmans, 2000).", "The quick quench leaves defects in some films, such as molecules of water, or silicon with under four anions."], "this_stack": {"electron_barrier_ev": 2.471, "hole_barrier_ev": 0.118, "r2scan_gap_at_one_k_point_ev": 0.968}, "mean_of_all_stacks": {"electron_barrier_ev": 2.563, "hole_barrier_ev": 0.029, "percent_with_a_gap": 93.75}, "partly_crystallised": false, "strongest_bragg_peak_of_the_cations": 0.227, "closest_pair_across_without_hydrogen": {"atoms": "Se–O", "angstrom": 3.09}, "hydrogens_on_no_anion": 0, "oxygens_with_two_or_more_hydrogens": 0, "quench_ps": 13.8, "structure_from_learned_potential": {"lattice_angstrom": [[11.46, 0.0, 0.0], [-5.73, 9.924, 0.0], [0.0, 0.0, 25.864]], "sites_fractional": [["Mo", 0.1623, 0.6579, 0.0671], ["Se", 0.8293, 0.3262, 0.0042], ["Se", 0.8309, 0.3281, 0.1325], ["Mo", 0.3305, 0.9966, 0.0678], ["Se", 0.9963, 0.6613, 0.0039], ["Se", 0.9984, 0.6602, 0.1309], ["Mo", 0.1648, 0.1601, 0.069], ["Se", 0.8315, 0.8267, 0.0067], ["Se", 0.8318, 0.8268, 0.1341], ["Mo", 0.3304, 0.493, 0.0688], ["Se", 0.9966, 0.1584, 0.0052], ["Se", 0.9986, 0.1623, 0.133], ["Mo", 0.4981, 0.8254, 0.0685], ["Se", 0.1642, 0.492, 0.0037], ["Se", 0.1619, 0.4928, 0.1313], ["Mo", 0.4965, 0.3266, 0.0689], ["Se", 0.1636, 0.9942, 0.0041], ["Se", 0.1658, 0.9952, 0.1329], ["Mo", 0.6645, 0.6606, 0.0698], ["Se", 0.3307, 0.3267, 0.0048], ["Se", 0.33, 0.327, 0.1335], ["Mo", 0.8319, 0.9931, 0.0703], ["Se", 0.4986, 0.6595, 0.0049], ["Se", 0.4963, 0.6599, 0.1331], ["Mo", 0.6632, 0.1616, 0.0692], ["Se", 0.3313, 0.8272, 0.0043], ["Se", 0.3294, 0.8271, 0.1294], ["Mo", 0.8299, 0.4937, 0.068], ["Se", 0.4984, 0.1618, 0.0042], ["Se", 0.4957, 0.1603, 0.1326], ["Mo", 0.9989, 0.8289, 0.0691], ["Se", 0.663, 0.4946, 0.005], ["Se", 0.6639, 0.4927, 0.1329], ["Mo", 0.9967, 0.3268, 0.0681], ["Se", 0.6659, 0.9943, 0.0069], ["Se", 0.6626, 0.9937, 0.1331], ["O", 0.8227, 0.7201, 0.5844], ["O", 0.591, 0.3208, 0.6039], ["Hf", 0.7659, 0.5673, 0.3978], ["N", 0.0199, 0.0397, 0.3688], ["O", 0.041, 0.9668, 0.4821], ["O", 0.6667, 0.5771, 0.3318], ["N", 0.8138, 0.5872, 0.6844], ["Pr", 0.6384, 0.1538, 0.6421], ["O", 0.2128, 0.8222, 0.5485], ["Hf", 0.7504, 0.5286, 0.6118], ["O", 0.6866, 0.9852, 0.8114], ["O", 0.605, 0.1084, 0.5546], ["Hf", 0.4435, 0.3694, 0.5876], ["O", 0.4064, 0.9211, 0.6347], ["O", 0.0605, 0.0375, 0.5956], ["Hf", 0.0236, 0.6572, 0.2924], ["Pr", 0.3311, 0.516, 0.4813], ["O", 0.4272, 0.9747, 0.4587], ["N", 0.2616, 0.3464, 0.3548], ["O", 0.1586, 0.4067, 0.6947], ["O", 0.4705, 0.7218, 0.6309], ["O", 0.1324, 0.5324, 0.4971], ["O", 0.9725, 0.8887, 0.759], ["Hf", 0.0418, 0.276, 0.7896], ["Pr", 0.9276, 0.8318, 0.6753], ["O", 0.5766, 0.1471, 0.8149], ["O", 0.8651, 0.5477, 0.2419], ["Pr", 0.4891, 0.1476, 0.3946], ["O", 0.7003, 0.1936, 0.3461], ["N", 0.1139, 0.7614, 0.4414], ["Pr", 0.0033, 0.1862, 0.6544], ["O", 0.0786, 0.4801, 0.7782], ["Hf", 0.6433, 0.0448, 0.2951], ["O", 0.248, 0.3987, 0.7993], ["Pr", 0.2151, 0.1404, 0.3023], ["Pr", 0.7856, 0.8299, 0.8085], ["O", 0.376, 0.5015, 0.5695], ["N", 0.8509, 0.7625, 0.4234], ["Hf", 0.4765, 0.1845, 0.7575], ["O", 0.1385, 0.2883, 0.2605], ["O", 0.5285, 0.9492, 0.733], ["O", 0.2642, 0.0413, 0.3773], ["O", 0.4001, 0.1008, 0.6877], ["O", 0.8658, 0.5123, 0.3475], ["O", 0.8682, 0.2628, 0.8286], ["Hf", 0.8394, 0.9276, 0.4509], ["Hf", 0.4929, 0.7612, 0.3762], ["O", 0.0624, 0.2777, 0.5633], ["Hf", 0.234, 0.4754, 0.2983], ["N", 0.1455, 0.5875, 0.3166], ["O", 0.0154, 0.9694, 0.2562], ["O", 0.1479, 0.8629, 0.6704], ["Pr", 0.0463, 0.5305, 0.407], ["O", 0.0118, 0.7931, 0.3374], ["O", 0.6066, 0.1517, 0.2478], ["N", 0.6811, 0.1705, 0.4541], ["Hf", 0.0994, 0.1468, 0.5244], ["N", 0.7094, 0.7796, 0.7161], ["Hf", 0.4733, 0.4605, 0.3619], ["O", 0.5259, 0.9688, 0.8947], ["O", 0.5061, 0.5985, 0.4201], ["Pr", 0.8438, 0.8577, 0.321], ["Hf", 0.2861, 0.5832, 0.7703], ["O", 0.3428, 0.2212, 0.7923], ["Hf", 0.0818, 0.9007, 0.405], ["Pr", 0.7993, 0.0949, 0.8915], ["N", 0.4205, 0.5568, 0.7211], ["N", 0.4352, 0.7826, 0.5241], ["O", 0.3263, 0.6899, 0.4201], ["O", 0.2525, 0.6938, 0.7156], ["Pr", 0.6126, 0.7062, 0.5624], ["O", 0.9141, 0.3269, 0.6334], ["Pr", 0.0125, 0.5076, 0.6966], ["Pr", 0.3363, 0.7724, 0.2481], ["O", 0.3119, 0.3271, 0.6505], ["N", 0.9369, 0.1333, 0.4606], ["O", 0.6669, 0.5901, 0.7952], ["N", 0.1802, 0.5715, 0.6134], ["O", 0.5093, 0.3672, 0.7271], ["N", 0.4769, 0.8878, 0.3222], ["O", 0.5749, 0.5414, 0.6353], ["Pr", 0.6774, 0.3606, 0.2847], ["O", 0.8519, 0.5137, 0.4551], ["N", 0.7018, 0.9325, 0.3941], ["O", 0.6732, 0.2522, 0.7238], ["O", 0.4356, 0.6086, 0.3253], ["O", 0.3933, 0.7318, 0.8179], ["Hf", 0.7373, 0.1624, 0.7737], ["Hf", 0.2852, 0.7932, 0.4755], ["O", 0.3052, 0.5699, 0.234], ["Pr", 0.9639, 0.7122, 0.5131], ["Hf", 0.5933, 0.8462, 0.688], ["O", 0.1196, 0.1777, 0.7389], ["O", 0.7598, 0.881, 0.8977], ["O", 0.7275, 0.9986, 0.6483], ["Hf", 0.625, 0.5692, 0.7149], ["O", 0.2158, 0.2817, 0.4674], ["O", 0.9848, 0.3077, 0.3808], ["O", 0.9012, 0.2049, 0.7315], ["Hf", 0.8025, 0.15, 0.407], ["Hf", 0.329, 0.76, 0.59], ["O", 0.716, 0.9011, 0.5104], ["N", 0.3239, 0.9622, 0.7842], ["O", 0.581, 0.3953, 0.4139], ["Hf", 0.3115, 0.8929, 0.711], ["Pr", 0.1394, 0.0251, 0.8115], ["O", 0.3023, 0.2046, 0.5493], ["Hf", 0.0949, 0.2227, 0.4038], ["Hf", 0.4726, 0.9303, 0.8179], ["Hf", 0.3149, 0.3353, 0.7368], ["N", 0.8783, 0.4955, 0.5633], ["Hf", 0.5946, 0.9917, 0.4999], ["Hf", 0.0287, 0.4406, 0.5676], ["O", 0.9928, 0.1224, 0.8396], ["O", 0.7728, 0.9879, 0.2659], ["O", 0.4664, 0.2915, 0.3192], ["Hf", 0.3199, 0.5159, 0.6483], ["Pr", 0.2603, 0.0219, 0.6052], ["O", 0.974, 0.8545, 0.8696], ["O", 0.1505, 0.7875, 0.2433], ["O", 0.5953, 0.4923, 0.5352], ["Pr", 0.6839, 0.3419, 0.5086], ["H", 0.0375, 0.913, 0.2354], ["H", 0.8401, 0.028, 0.2391], ["H", 0.8818, 0.5705, 0.2055], ["H", 0.1145, 0.2822, 0.2244], ["H", 0.6359, 0.5129, 0.8172], ["H", 0.8355, 0.8699, 0.9081], ["H", 0.4859, 0.8965, 0.9194], ["H", 0.9793, 0.7793, 0.8833]]}, "structure_after_r2scan": {"lattice_angstrom": [[11.46, 0.0, 0.0], [-5.73, 9.924, 0.0], [0.0, 0.0, 25.864]], "sites_fractional": [["Mo", 0.1528, 0.6123, 0.0658], ["Se", 0.8182, 0.2798, 0.0019], ["Se", 0.8202, 0.2818, 0.1308], ["Mo", 0.3197, 0.9492, 0.0658], ["Se", 0.9866, 0.6152, 0.0017], ["Se", 0.9878, 0.6146, 0.1291], ["Mo", 0.1533, 0.1145, 0.0662], ["Se", 0.8199, 0.7809, 0.0029], ["Se", 0.8207, 0.7805, 0.1319], ["Mo", 0.3197, 0.448, 0.0667], ["Se", 0.9852, 0.1127, 0.0021], ["Se", 0.9875, 0.1158, 0.1309], ["Mo", 0.4874, 0.7802, 0.0666], ["Se", 0.1535, 0.4468, 0.0015], ["Se", 0.152, 0.4464, 0.1307], ["Mo", 0.486, 0.2805, 0.0667], ["Se", 0.1531, 0.9483, 0.0015], ["Se", 0.1539, 0.9492, 0.1307], ["Mo", 0.6534, 0.6147, 0.067], ["Se", 0.3203, 0.2815, 0.0023], ["Se", 0.3192, 0.2809, 0.1311], ["Mo", 0.8204, 0.947, 0.0676], ["Se", 0.4873, 0.6142, 0.0022], ["Se", 0.4864, 0.6138, 0.1314], ["Mo", 0.6517, 0.1144, 0.0672], ["Se", 0.3205, 0.7809, 0.002], ["Se", 0.3195, 0.7811, 0.129], ["Mo", 0.8194, 0.4475, 0.0659], ["Se", 0.4866, 0.1153, 0.0019], ["Se", 0.4847, 0.1137, 0.1312], ["Mo", 0.9874, 0.7823, 0.0665], ["Se", 0.6522, 0.448, 0.0023], ["Se", 0.6531, 0.4469, 0.1309], ["Mo", 0.9863, 0.281, 0.0659], ["Se", 0.655, 0.9484, 0.004], ["Se", 0.6525, 0.9476, 0.1316], ["O", 0.8251, 0.7349, 0.5838], ["O", 0.5947, 0.3353, 0.6028], ["Hf", 0.7694, 0.5826, 0.3992], ["N", 0.0264, 0.0565, 0.3723], ["O", 0.0421, 0.9807, 0.4845], ["O", 0.6717, 0.5926, 0.3323], ["N", 0.8206, 0.6, 0.6834], ["Pr", 0.6845, 0.1921, 0.6381], ["O", 0.2159, 0.8392, 0.5496], ["Hf", 0.754, 0.5443, 0.6117], ["O", 0.6904, 0.9925, 0.8105], ["O", 0.611, 0.127, 0.5541], ["Hf", 0.4462, 0.3834, 0.5885], ["O", 0.4111, 0.9409, 0.6377], ["O", 0.0628, 0.0505, 0.6017], ["Hf", 0.0188, 0.6682, 0.2934], ["Pr", 0.336, 0.5338, 0.4829], ["O", 0.4307, 0.989, 0.4586], ["N", 0.2635, 0.3602, 0.3571], ["O", 0.1619, 0.4235, 0.6961], ["O", 0.4735, 0.737, 0.6321], ["O", 0.1331, 0.5399, 0.4959], ["O", 0.9808, 0.9056, 0.7564], ["Hf", 0.0402, 0.2906, 0.7873], ["Pr", 0.9299, 0.8452, 0.6724], ["O", 0.5766, 0.1545, 0.8158], ["O", 0.8602, 0.5519, 0.243], ["Pr", 0.4943, 0.1638, 0.3956], ["O", 0.6967, 0.2052, 0.3457], ["N", 0.1187, 0.7752, 0.442], ["Pr", 0.0226, 0.2089, 0.6565], ["O", 0.0782, 0.4954, 0.7764], ["Hf", 0.6484, 0.0576, 0.2941], ["O", 0.2459, 0.4105, 0.8001], ["Pr", 0.2144, 0.1526, 0.3075], ["Pr", 0.7962, 0.8487, 0.8058], ["O", 0.3796, 0.5167, 0.5704], ["N", 0.8543, 0.7767, 0.4249], ["Hf", 0.4739, 0.1937, 0.7585], ["O", 0.1291, 0.293, 0.2634], ["O", 0.5245, 0.955, 0.7369], ["O", 0.2677, 0.0479, 0.3769], ["O", 0.3666, 0.106, 0.6928], ["O", 0.8686, 0.5236, 0.3486], ["O", 0.8669, 0.2732, 0.8262], ["Hf", 0.8415, 0.9421, 0.4528], ["Hf", 0.4945, 0.7721, 0.3762], ["O", 0.0647, 0.2896, 0.5652], ["Hf", 0.23, 0.4824, 0.2992], ["N", 0.15, 0.6061, 0.3154], ["O", 0.0212, 0.9814, 0.2582], ["O", 0.1393, 0.8462, 0.6698], ["Pr", 0.0512, 0.5496, 0.4083], ["O", 0.0119, 0.8047, 0.3392], ["O", 0.6158, 0.1657, 0.2465], ["N", 0.6819, 0.1847, 0.4535], ["Hf", 0.106, 0.1593, 0.5284], ["N", 0.7124, 0.7935, 0.7148], ["Hf", 0.4759, 0.4747, 0.3619], ["O", 0.5374, 0.973, 0.8962], ["O", 0.5107, 0.6145, 0.4193], ["Pr", 0.8478, 0.8752, 0.3251], ["Hf", 0.2858, 0.5946, 0.7719], ["O", 0.3498, 0.2401, 0.7957], ["Hf", 0.0856, 0.9138, 0.4069], ["Pr", 0.8005, 0.1014, 0.888], ["N", 0.4249, 0.5689, 0.723], ["N", 0.4366, 0.7954, 0.5256], ["O", 0.3286, 0.7039, 0.4205], ["O", 0.2651, 0.7074, 0.7145], ["Pr", 0.612, 0.7202, 0.5651], ["O", 0.9201, 0.345, 0.6343], ["Pr", 0.0286, 0.5469, 0.6929], ["Pr", 0.3246, 0.774, 0.2525], ["O", 0.3126, 0.342, 0.6513], ["N", 0.9346, 0.1476, 0.4614], ["O", 0.6792, 0.6107, 0.7958], ["N", 0.1827, 0.5876, 0.6133], ["O", 0.5152, 0.3806, 0.7284], ["N", 0.4817, 0.8971, 0.3195], ["O", 0.5777, 0.5539, 0.6361], ["Pr", 0.6819, 0.372, 0.2895], ["O", 0.8558, 0.5282, 0.4555], ["N", 0.7073, 0.948, 0.3929], ["O", 0.6596, 0.2471, 0.7217], ["O", 0.4332, 0.6179, 0.3249], ["O", 0.3866, 0.7397, 0.8218], ["Hf", 0.7336, 0.1677, 0.7723], ["Hf", 0.2895, 0.8092, 0.477], ["O", 0.2987, 0.5705, 0.2335], ["Pr", 0.9655, 0.7242, 0.5134], ["Hf", 0.595, 0.8617, 0.6891], ["O", 0.1248, 0.1934, 0.7391], ["O", 0.7751, 0.8924, 0.8987], ["O", 0.7275, 0.0095, 0.6474], ["Hf", 0.6291, 0.583, 0.7159], ["O", 0.2174, 0.2979, 0.4714], ["O", 0.9892, 0.325, 0.382], ["O", 0.8958, 0.2057, 0.7301], ["Hf", 0.8053, 0.1661, 0.4069], ["Hf", 0.3328, 0.7789, 0.5923], ["O", 0.7142, 0.9121, 0.5105], ["N", 0.3213, 0.9707, 0.7865], ["O", 0.584, 0.4073, 0.4146], ["Hf", 0.3095, 0.9034, 0.7121], ["Pr", 0.1442, 0.0426, 0.8099], ["O", 0.3042, 0.2132, 0.552], ["Hf", 0.0976, 0.2396, 0.4075], ["Hf", 0.4702, 0.9386, 0.8186], ["Hf", 0.3208, 0.3503, 0.7387], ["N", 0.8812, 0.5079, 0.5632], ["Hf", 0.5979, 0.008, 0.5005], ["Hf", 0.0339, 0.4546, 0.5671], ["O", 0.9941, 0.1346, 0.838], ["O", 0.7847, 0.0058, 0.2679], ["O", 0.4674, 0.3046, 0.3197], ["Hf", 0.3241, 0.5318, 0.6503], ["Pr", 0.2645, 0.0345, 0.6098], ["O", 0.9839, 0.8695, 0.8681], ["O", 0.1393, 0.7937, 0.2415], ["O", 0.5919, 0.5056, 0.5338], ["Pr", 0.6846, 0.3582, 0.5092], ["H", 0.0495, 0.921, 0.2439], ["H", 0.8597, 0.046, 0.2441], ["H", 0.8829, 0.57, 0.2068], ["H", 0.1094, 0.2904, 0.227], ["H", 0.6446, 0.5351, 0.8189], ["H", 0.8555, 0.8839, 0.9033], ["H", 0.5108, 0.8873, 0.9124], ["H", 0.9886, 0.7884, 0.872]]}, "definitions": "The barrier for holes is the channel's valence edge less the insulator's, and that for electrons is the insulator's conduction edge less the channel's. By our own rule, the glass's valence edge passes over one filled level for every 20 anions, which in oxides usually puts it 0.2 to 0.7 eV under the highest, and with nitrogen can put it further. Its conduction edge passes over up to as many empty levels that are spread over fewer than ten atoms.", "run_times": ["r²SCAN and HSE06 on the channel in our DFT code, 2 runs (3 to 12 atoms): 10 to 58 s each on 16 vCPUs (AMD EPYC).", "melt, quench and vibrations of the glass with PET-MAD, 6 runs (100 atoms): 880 to 1,924 s each on 4 vCPUs (AMD EPYC, Intel Xeon).", "r²SCAN relaxation of the glass in our DFT code, 6 runs (100 atoms): 159 to 1,098 s each on 16 vCPUs (AMD EPYC).", "levels of the glass in our DFT code, once with HSE06 and twice with dielectric-dependent PBE0, 6 runs (100 atoms): 478 to 856 s each on 16 vCPUs (AMD EPYC, Intel Xeon).", "melt and quench of the film with PET-MAD, 16 runs (130 atoms): 857 to 2,210 s each on 4 vCPUs (AMD EPYC, Intel Xeon).", "relaxation of the sheet on the film with PET-MAD and D3, 16 runs (166 atoms): 291 to 896 s each on 4 vCPUs (AMD EPYC, Intel Xeon).", "r²SCAN+rVV10 relaxation of the stack in our DFT code, 16 runs (166 atoms): 149 to 264 s each on 16 vCPUs (AMD EPYC, Intel Xeon)."]}